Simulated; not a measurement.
{"formula": "C20H10O2", "space_group": "C2/c", "property": "effective masses", "method": {"name": "r²SCAN+rVV10 without spin–orbit coupling or phonons, as the bare bands' conductivity masses, averaged over each edge's carriers at 300 K", "program": "The DFT code and BoltzTraP2 26.3.1"}, "notes": ["A carrier's mass is the harmonic mean over directions.", "The distance to the next band is the least at one k-point, among the states within 0.1 eV of the edge.", "Values are capped at 50 mₑ. A heavier mass is only rough, and the interpolation's noise can make it far too light.", "Coordinates of k are in the reciprocal axes of the conventional cell."], "caution": "The crystal's structure or ground state is in some doubt; see the notes after the results.", "values": {"electron_mass_mₑ": 10, "electron_masses_by_direction_mₑ": {"along b": 5.0, "at 9° from the normal to the bc plane": 13, "at 9° from c": "over 50"}, "electron_density_of_states_mass_mₑ": 9.8, "effective_density_of_conduction_states_at_300_K_per_cm3": 7.7e+20, "conduction_bottom_at": "zone-boundary point k = (0.5, 0.5, −0.5)", "distance_to_the_next_conduction_band_eV": 0.0, "hole_mass_mₑ": 13, "hole_masses_by_direction_mₑ": {"along b": 5.3, "along a": 24, "along c": "over 50"}, "hole_density_of_states_mass_mₑ": 12, "effective_density_of_valence_states_at_300_K_per_cm3": 1e+21, "valence_top_at": "zone-boundary point k = (0.5, 0.5, −0.5)", "distance_to_the_next_valence_band_eV": 0.0}, "structure": {"cell": {"a": 15.693, "b": 4.883, "c": 15.862, "beta": 90.29}, "sites": [["C", "8f", 0.0712, 0.1199, 0.3773], ["C", "8f", 0.1057, 0.3228, 0.3243], ["C", "8f", 0.1085, 0.4167, 0.582], ["C", "8f", 0.1256, 0.033, 0.9268], ["C", "8f", 0.1443, 0.3838, 0.0292], ["C", "8f", 0.1612, 0.2551, 0.631], ["C", "8f", 0.1919, 0.3723, 0.3203], ["C", "8f", 0.2144, 0.0101, 0.423], ["C", "8f", 0.2312, 0.3493, 0.0268], ["C", "8f", 0.2488, 0.2144, 0.3695], ["H", "8f", 0.003, 0.0884, 0.3813], ["H", "8f", 0.04, 0.3895, 0.5819], ["H", "8f", 0.0627, 0.4463, 0.2864], ["H", "8f", 0.1339, 0.0999, 0.6719], ["H", "8f", 0.2168, 0.5312, 0.2797], ["O", "8f", 0.091, 0.2258, 0.98]], "relaxed_in": "r²SCAN+rVV10", "starting_structure": "a measured one from the Crystallography Open Database"}, "ground_state": {"method": "r²SCAN+rVV10", "program": "dft", "energy_above_hull_meV_per_atom": 206, "magnetic_order": "none"}, "notes_on_the_results": {"notes": ["Electrons, whose edge lies at the zone-boundary point k = (0.5, 0.5, −0.5): 5.05 mₑ along b, 12.9 at 9° from the normal to the bc plane and 87 at 9° from c, with a harmonic mean of 10.5. Their density-of-states mass, with all bands and valleys, is 9.79 mₑ. At the edge's own wavevector, the next band lies 0.07 eV higher. Among the states within 0.1 eV of the edge, that vertical distance falls to zero.", "Holes, whose edge lies at the zone-boundary point k = (0.5, 0.5, −0.5): 5.33 mₑ along b, 23.5 along a and 330 along c, with a harmonic mean of 12.9. Their density-of-states mass, with all bands and valleys, is 11.7 mₑ. At the edge's own wavevector, the next band lies 0.04 eV lower. Among the states within 0.1 eV of the edge, that vertical distance falls to zero.", "The remaining notes are on the crystal's structure and ground state.", "Its volume ends 5% smaller than in the measured structure from which it began. The calculation leaves out thermal and zero-point expansion.", "In our tests on crystals of molecules, so narrow a gap in r²SCAN+rVV10 was typically 25 to 40% narrower than HSE06's, which may itself be too narrow."], "on_the_method": {"known_error": "We have no test on crystals of molecules or on bands as narrow as its electrons' and holes', whose masses depend strongly on the functional, and whose real carriers often hop as small polarons."}}, "run_times": {"this_property": ["r²SCAN+rVV10 single point with band energies, 6 runs (64 atoms, 25 k-points): from 9 s (bands at 1 k-point) to 56 s (bands at 320 k-points) on 16 vCPUs, summing to 2.7 min.", "BoltzTraP2, band interpolation and Boltzmann transport (64 atoms, 6 bands, 175 irreducible k-points): 3 s on 4 vCPUs (AMD EPYC).", "Together these used 43 vCPU-minutes."]}}